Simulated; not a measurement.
{"formula": "ZnAl2O4", "space_group": "Fd-3m", "property": "the elastic constants, and the bulk, shear and Young's moduli", "method": {"name": "small strains, starting from the crystal as relaxed in rVV10", "program": "VASP 6.6.1", "run_in": "rVV10", "as_run": ["VASP strained the relaxed crystal, in rVV10."], "in_general": "The cell is strained slightly along each independent direction, its atoms are relaxed, and the elastic constants are read from the stresses, in the ground state's own method and magnetic order. The moduli are Hill's means for a dense polycrystal at 0 K. They say how a perfect crystal gives at first, and nothing of when it yields or breaks. Our DFT code, VASP or ABINIT gives the forces and stresses, and our own scripts fit the constants to them. Outside our DFT code they also relax the atoms, and they correct VASP's stress for its cutoff."}, "notes": ["VASP strained the relaxed crystal, in rVV10."], "structure": {"origin_choice": 2, "cell": {"a": 8.196}, "sites": [["Zn", "8a", 0.125, 0.125, 0.125], ["Al", "16d", 0.5, 0.5, 0.5], ["O", "32e", 0.2644, 0.2644, 0.2644]], "relaxed_in": "rVV10", "starting_structure": "a measured one from the Crystallography Open Database"}, "values": {"bulk_modulus_in_GPa": 190, "shear_modulus_in_GPa": 100, "Young's_modulus_in_GPa": 256}, "notes_on_the_results": {"notes": ["Elastic constants in GPa (atoms relaxed under strains of about 1%): C₁₁ = 274, C₁₂ = 147, C₄₄ = 136.", "A polycrystal, by Hill's mean: bulk modulus 190 GPa, shear modulus 100 GPa, Young's modulus 256 GPa, Poisson's ratio 0.28."]}, "run_times": {"this_calculation": ["The learned potential PET-OMat, finite-difference Hessian to precondition DFT's relaxation, 3 runs (14 atoms): 10 to 13 s each on 4 vCPUs (Intel Xeon), summing to 33 s.", "VASP, rVV10 relaxation in a fixed cell for the elastic constants, 3 runs (14 atoms, 5×5×5 k-mesh): from 52 s (2 steps) to 3.3 min (3 steps) on 16 vCPUs, summing to 6.2 min.", "Together these used 1.7 vCPU-hours."]}}